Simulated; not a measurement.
{"formula": "Mg2MnSnO6", "space_group": "R3", "property": "relaxed structure and formation energy", "method": {"name": "r²SCAN+U (U = 1.7 eV on Mn)", "program": "dft", "known_error": "On oxides and halides with a U in our tests, it missed measured formation enthalpies by 0.03 eV per atom and volumes by 1% on average. Its competing phases and elements may have used any of our builds. Put on one zero, their energies agreed within 0.13 meV per atom in nine of ten, but about one magnetic run in fifty ended in another state."}, "notes": ["A learned potential took the relaxation's first steps, and DFT finished it. No distortion of lower symmetry was looked for, except any that an order of spins or orbitals brings, so the crystal may be unstable against one.", "The values with spin–orbit coupling rest on a further run, with no atom moved and the spins started along c. All the others leave it out.", "The hull is built from a list of measured and predicted phases of these elements, in the same method. Most of those were relaxed by a learned potential and then loosely by DFT, which in a few left the potential's cell as it was.", "The energies of the metals with a U, and of O₂, F₂ and Cl₂, each have a shift that is fitted to measured formation enthalpies.", "A label such as Mg1 counts that element's sites, in the structure's order.", "The formation energy is relative to hcp Mg, Mn's fitted energy, grey Sn and O₂'s fitted energy.", "Our list of phases has no other structure of this formula, so none was compared.", "In our tests on oxides, the gap in r²SCAN with a U missed measured ones by 0.5 eV on average, and was about as often too wide as too narrow.", "r²SCAN+U can choose the wrong magnetic order, or give one to a crystal that really has none."], "structure": {"cell": {"a": 5.111, "c": 13.644}, "sites": [["Mg", "3a", 0, 0, 0], ["Mg", "3a", 0, 0, 0.4959], ["Mn", "3a", 0, 0, 0.7028], ["Sn", "3a", 0, 0, 0.2087], ["O", "9b", 0.0383, 0.3402, 0.7721], ["O", "9b", 0.0465, 0.6753, 0.2769]], "relaxed_in": "r²SCAN+U (U = 1.7 eV on Mn)", "before_relaxation": {"source": "a calculated one from the Alexandria database", "space_group": "R3", "cell": {"a": 5.188, "c": 13.841}, "sites": [["Mg", "3a", 0, 0, 0], ["Mg", "3a", 0, 0, 0.4958], ["Mn", "3a", 0, 0, 0.7028], ["Sn", "3a", 0, 0, 0.2091], ["O", "9b", 0.038, 0.3428, 0.7715], ["O", "9b", 0.0449, 0.6728, 0.2759]]}}, "values": {"formation_energy_eV_per_atom": -2.346, "energy_above_hull_meV_per_atom": 63, "band_gap_eV": 2.35, "gap_is_direct": false, "least_direct_gap_eV": 2.43, "density_g_per_cm3": 5.14, "volume_Å3_per_atom": 10.29, "magnetic_order": "ferromagnetic", "kind_of_order_is_decided_in_this_method": true, "net_moment_μB_per_formula_unit": 3.0, "formation_energy_with_spin_orbit_eV_per_atom": -2.344, "band_gap_with_spin_orbit_eV": 2.35, "dimensions_of_bonding": 3, "is_polar": true, "nearest_neighbours_Å": {"Mn–O": 1.9, "Mg–O": 2.01, "Sn–O": 2.02}, "neighbours": {"Mg1": "6 O (3 at 2.01 and 3 at 2.15 Å) [MgO₆ octahedron, angles 79 to 106°]", "Mg2": "6 O (3 at 2.04 and 3 at 2.16 Å) [MgO₆ octahedron, angles 73 to 106°]", "Mn": "6 O (3 at 1.90 and 3 at 1.95 Å) [MnO₆ octahedron, angles 83 to 97°]", "Sn": "6 O (3 at 2.02 and 3 at 2.13 Å) [SnO₆ octahedron, angles 81 to 100°]", "O1": "1 Mn at 1.90 Å, 2 Mg at 2.04 and 2.15 Å and 1 Sn at 2.13 Å", "O2": "1 Mn at 1.95 Å, 2 Mg at 2.01 and 2.16 Å and 1 Sn at 2.02 Å"}, "shortest_distances_of_other_pairs_Å": {"Mg–Mn": 2.82, "Mg–Sn": 2.85, "Mn–Sn": 3.68, "Mg–Mg": 3.69}, "lowest_mixture_of_other_formulas": [{"formula": "Mg2MnO4", "space_group": "P4_122", "share_of_atoms": 0.7, "formation_energy_eV_per_atom": -2.598, "structure_is_by_analogy": true}, {"formula": "SnO2", "space_group": "P4_2/mnm", "share_of_atoms": 0.3, "formation_energy_eV_per_atom": -1.968, "structure_is_from": "the Materials Project"}], "energy_above_that_mixture_meV_per_atom": 63}, "notes_on_the_results": {"notes": ["Through its 6 O, Mg1 shares a face with 1 Sn, edges with 3 Mn, and corners with 6 Mg (Mg–O–Mg 124 to 129°) and 3 Sn. Through its 6 O, Mg2 shares a face with 1 Mn, edges with 3 Sn, and corners with 6 Mg (Mg–O–Mg 124 to 129°) and 3 Mn. Through its 6 O, Mn shares a face with 1 Mg, edges with 3 Mg, and corners with 3 Mg and 6 Sn. Through its 6 O, Sn shares a face with 1 Mg, edges with 3 Mg, and corners with 3 Mg and 6 Mn.", "Occupations of the d shells' natural orbitals, out of 1 for each spin, with U = 1.7 eV on Mn: Mn, majority 0.99 × 3, 0.49 × 2 and minority 0.31 × 2, 0.12, 0.11 × 2.", "The band gap is indirect, from a point near k = (0.37, −0.21, 0.21) to a point near k = (0.41, −0.33, 1). Both edges of the gap belong to the majority spin. The least direct gap within one spin lies at the zone-boundary point k = (0, 0.5, 1). Here k is in the reciprocal axes of the conventional cell."]}, "run_times": {"relaxation_and_ground_state": ["The learned potential PET-OMat, first guess at the structure, which DFT may not use (10 atoms): 9 s on 4 vCPUs (Intel Xeon).", "r²SCAN+U single point, 6 runs (spin-polarised): from 9 s (10 atoms, 98 k-points, light settings) to 17 s (20 atoms, 49 k-points, light settings) on 4 vCPUs (AMD EPYC), summing to 75 s.", "r²SCAN+U single point, 7 runs (spin-polarised): from 10 s (20 atoms, 64 k-points, light settings) to 1.9 min (40 atoms, 128 k-points) on 16 vCPUs (AMD EPYC), summing to 4.1 min.", "r²SCAN+U relaxation (10 atoms, 98 k-points, spin-polarised, 6 steps): 8 s on 16 vCPUs (AMD EPYC).", "r²SCAN+U single point (10 atoms, 98 k-points, light settings): 8 s on 4 vCPUs (AMD EPYC).", "r²SCAN+U single point with band energies, 2 runs (10 atoms, 8×8×8 k-mesh, spin-polarised): 10 s (bands at 38 k-points) and 15 s (bands at 90 k-points) on 16 vCPUs (AMD EPYC).", "r²SCAN+U single point with band energies (10 atoms, 4×4×4 k-mesh, bands at 17 k-points, spin-polarised): 13 s on 4 vCPUs (AMD EPYC).", "r²SCAN+U+SOC single point with band energies (10 atoms, 4×4×4 k-mesh, bands at 17 k-points): 76 s on 4 vCPUs (AMD EPYC).", "Together these used 86 vCPU-minutes."]}}